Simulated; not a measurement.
{"formula": "ScOsGe", "space_group": "P-62m", "property": "orbital make-up of the electronic states", "method": {"name": "r²SCAN, with Löwdin's projections of the states", "program": "our DFT code", "known_error": "In our tests on 61 crystals, our DFT code and VASP agreed within 0.05 eV on a centre and 1 point on a share nine times in ten, but another choice of orbitals often changes a share by 10 to 60% of itself, and typically moves a centre by 0.1 eV, or by 0.3 for an early metal's d and 0.7 for a metal's p."}, "notes": ["Our DFT code projects the states on free atoms' orbitals, made orthogonal by Löwdin's method, and our own script averages over energy, so counts and shares are approximate.", "A shell's centre is the mean energy of the middle 80% of its filled states, over all its element's atoms, and its marks are the means around their 10% and 90% points. Its count includes its share of the bonds, so a formally empty shell has one too.", "Energies are from the Fermi level, and states are counted down to −12 eV, or −17 for Sc 3d, Ge 4s and Ge 4p. A shell may have gaps between its marks, so its centre is a mean and needn't be a level. Weight in a distant band can pull a mark far out, and the centre too.", "Densities of states are of both spins, and are converged to about 5%, except beside narrow peaks and in dips. Those at the Fermi level are averaged over about 0.1 eV, so beside a steep edge they take in its tail.", "The rest of the states lies in shells that aren't named, such as most elements' outer s, or in no orbital, as between the atoms. Most metals' empty p shells aren't projected on, so their neighbours' counts and shares take in part of that weight.", "The d shell of Sc is wide enough to take in part of the neighbours' states, so its weight in the filled states and at the Fermi level can be too high.", "These states are calculated without spin–orbit coupling, which would split Os 5d."], "structure": {"cell": {"a": 6.966, "c": 3.44}, "sites": [["Sc", "3f", 0.4011, 0, 0], ["Os", "3g", 0.7449, 0, 0.5], ["Ge", "1a", 0, 0, 0], ["Ge", "2d", "1/3", "2/3", 0.5]], "relaxed_in": "r²SCAN", "starting_structure": "a calculated one from the Materials Project"}, "values": {"filled_shells": {"Sc 3d": {"electrons_per_atom": 1.9, "centre_eV": -2.6, "lower_mark_eV": -6.7, "upper_mark_eV": -0.8}, "Os 5d": {"electrons_per_atom": 7.2, "centre_eV": -2.81, "lower_mark_eV": -5.2, "upper_mark_eV": -1.3}, "Ge 4s": {"electrons_per_atom": 1.3, "centre_eV": -9.82, "lower_mark_eV": -11.3, "upper_mark_eV": -6.2}, "Ge 4p": {"electrons_per_atom": 3.1, "centre_eV": -3.88, "lower_mark_eV": -6.3, "upper_mark_eV": -1.3}}, "states_at_the_fermi_level_per_eV_per_atom": 0.25, "mean_states_per_eV_per_atom_in_ranges_from_the_fermi_level": {"−1.5 to 0 eV": 0.45, "−0.3 to 0 eV": 0.16, "0 to 0.3 eV": 0.32, "0 to 1.5 eV": 0.56}, "shares_at_the_fermi_level_percent": {"Os 5d": 48, "Sc 3d": 30, "Ge 4p": 15, "Ge 4s": 2, "the rest": 6}, "states_at_the_fermi_level_per_eV_per_atom_of_its_element": {"Sc 3d": 0.22, "Os 5d": 0.36, "Ge 4s": 0.011, "Ge 4p": 0.11}}, "ground_state": {"method": "r²SCAN", "program": "our DFT code", "energy_above_hull_meV_per_atom": 0, "magnetic_order": "none"}, "notes_on_the_results": {"notes": ["Within 1.5 eV of the Fermi level the density of states, per eV and atom and averaged over about 0.1 eV, is highest (1.16) at +1.05 eV. Within 1.5 eV of the Fermi level it is lowest (0.15) at −0.25 eV."]}, "run_times": {"this_property": ["Our DFT code, r²SCAN single point with density of states (9 atoms, 360 k-points, 2,299-point k-mesh for the density of states): 67 s on 4 vCPUs (AMD EPYC)."]}}